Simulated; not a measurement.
{"subject": "Segregation of Ni in place of Ru to the Σ5 (210)[001] symmetric tilt boundary of RuAl (CsCl type)", "series": ["Guests in place of Ru at the Σ5 (210)[001] symmetric tilt boundary of RuAl (CsCl type), in which the guest changes", "Ni in place of Ru at the grain boundaries of RuAl (CsCl type), in which the boundary changes"], "method": "Plane-wave PAW r²SCAN, at a cutoff of 480 eV, with no spin–orbit coupling, zero-point energy or entropy. The periodic cell has 204 sites and one guest for every 1.19 nm² of the boundary, 8.9 Å from its images. Its size is fixed, and its second boundary, whose atoms are held, is 11.6 Å away. The learned potential PET-MAD proposed forms at the boundary from 59 starts. r²SCAN relaxed 9 of those forms, mostly the likeliest to be lowest. The perfect crystal, in a cell of 128 sites, was searched likewise. Throughout, the perfect crystal included, the guest replaces one Ru atom. It may prefer another sort of site, which isn't compared here. A guest beside a vacancy wasn't tried, and a large one may lie lower there. Relaxations ran to 0.015 eV/Å, looser than the program's default, on 3 k-points with a Gaussian smearing of 0.25 eV. Each energy is a single point on 20 k-points, at a smearing of 0.15 eV, with a search for lower electronic states, extrapolated to no smearing. In those the program solves a few k-points and interpolates to the rest, which isn't its default, and the search's trials take a coarser mesh. The other cells' meshes are about as dense. The other methods are such single points on r²SCAN's lowest structures, scaled to their own volume of RuAl: PBEsol (360 eV, lengths × 0.9975) and RPBE (360 eV, lengths × 1.0131). Neighbours are an element's atoms up to 1.25 times as far as its nearest. A Bader charge is left out where the program warned that the basins are ill-defined. A segregation energy is a form's energy less that of the guest's lowest form in the perfect crystal, so a negative one means that the boundary binds it. Whether the guest would dissolve or precipitate isn't tested.", "known_errors": "In our tests on 6 cases in conducting compounds, twice the area moved the lowest segregation energy by 0.03 eV on average (3% of the mean size, and at most 0.05 eV), and the change in the work of separation by 0.02 eV on average (2% of the mean size, and at most 0.03 eV). Harder searches on other potentials found a form over 0.05 eV lower, in the bulk or at the boundary, in 1 of 20 random cases, and on the faces in 1 of 20. The wider cells were of NiAl, RuAl and TiN, the searches were in those, ZrN and TaN, and neither had a silicide or an antisite.", "lab_check": "Too few measurements could be compared to pass or fail our segregation energies in conducting compounds. Against the only one, a loosely measured free energy in NiAl, r²SCAN bound the guest too strongly, by 438% of the measured size.", "clean_boundary": {"method": "r²SCAN", "crystal": "CsCl type", "sigma": 5, "disorientation_deg": 36.87, "energy_J_m2": 1.198, "excess_volume_A": 0.22, "work_of_separation_J_m2": 3.83, "roomiest_hole_radius_A": 2.08, "roomiest_hole_radius_in_the_bulk_A": 1.67, "repeat_in_coincidence_cells": 2, "found_by": "A search of 1,671 trials on interatomic potentials, ranked by the learned PET-MAD, varied the grains' slide, the boundary's number of atoms and its repeat, at the crystal's composition. r²SCAN relaxed the lowest candidates, and this is the lowest of those that ended soundly, or the simplest that ties with it."}, "in_the_perfect_crystal": [{"form": "in place of Ru", "r²SCAN": {"site_without_the_guest": {"neighbours": "8 Al at a mean 2.58 Å and 6 Ru at a mean 2.98 Å", "Voronoi_volume_A3": 13.3}, "guest_to_neighbours_A": {"Al": [2.59, 2.59, 2.59, 2.59, 2.59, 2.59, 2.59, 2.59], "Ru": [2.95, 2.95, 2.95, 2.95, 2.95, 2.95]}, "guest_Voronoi_volume_A3": 13.2, "largest_move_of_the_host_A": 0.03, "guest_Bader_charge_e": -1.07}}], "at_the_boundary": [{"form": "in place of Ru, 1.5 Å from the plane", "such_places_per_nm2": 2.51, "r²SCAN": {"site_without_the_guest": {"neighbours": "8 Al at a mean 2.55 Å and 6 Ru at a mean 3.10 Å", "Voronoi_volume_A3": 13.2}, "guest_to_neighbours_A": {"Al": [2.43, 2.43, 2.52, 2.52, 2.62, 2.62, 2.63, 2.63], "Ru": [2.77, 2.88, 2.94, 2.94, 3.31]}, "guest_Voronoi_volume_A3": 12.9, "largest_move_of_the_host_A": 0.1, "guest_Bader_charge_e": -1.34, "segregation_energy_eV": 0.12}}, {"form": "in place of Ru, 3.5 Å from the plane (the tightest site)", "such_places_per_nm2": 2.51, "r²SCAN": {"site_without_the_guest": {"neighbours": "8 Al at a mean 2.55 Å and 6 Ru at a mean 3.01 Å", "Voronoi_volume_A3": 12.9}, "guest_to_neighbours_A": {"Al": [2.44, 2.44, 2.58, 2.58, 2.59, 2.59, 2.6, 2.6], "Ru": [2.85, 2.9, 2.95, 2.95, 3.05, 3.13]}, "guest_Voronoi_volume_A3": 12.8, "largest_move_of_the_host_A": 0.06, "guest_Bader_charge_e": -1.24, "segregation_energy_eV": 0.12}}, {"form": "in place of Ru, 2.8 Å from the plane", "such_places_per_nm2": 2.51, "r²SCAN": {"site_without_the_guest": {"neighbours": "8 Al at a mean 2.55 Å and 6 Ru at a mean 3.03 Å", "Voronoi_volume_A3": 13.0}, "guest_to_neighbours_A": {"Al": [2.47, 2.47, 2.56, 2.56, 2.59, 2.59, 2.61, 2.61], "Ru": [2.86, 2.9, 2.92, 2.94, 2.94, 3.37]}, "guest_Voronoi_volume_A3": 12.9, "largest_move_of_the_host_A": 0.07, "segregation_energy_eV": 0.13}}, {"form": "in place of Ru, 3.5 Å from the plane", "such_places_per_nm2": 2.51, "r²SCAN": {"site_without_the_guest": {"neighbours": "8 Al at a mean 2.56 Å and 6 Ru at a mean 3.05 Å", "Voronoi_volume_A3": 13.1}, "guest_to_neighbours_A": {"Al": [2.46, 2.46, 2.59, 2.59, 2.59, 2.59, 2.62, 2.62], "Ru": [2.83, 2.85, 2.94, 2.94, 3.03]}, "guest_Voronoi_volume_A3": 13.0, "largest_move_of_the_host_A": 0.08, "guest_Bader_charge_e": -1.2, "segregation_energy_eV": 0.17}}, {"form": "in place of Ru, 2.0 Å from the plane", "such_places_per_nm2": 2.51, "r²SCAN": {"site_without_the_guest": {"neighbours": "8 Al at a mean 2.56 Å and 6 Ru at a mean 3.13 Å", "Voronoi_volume_A3": 13.6}, "guest_to_neighbours_A": {"Al": [2.45, 2.45, 2.53, 2.53, 2.58, 2.58, 2.6, 2.6], "Ru": [2.8, 2.94, 2.94, 2.96, 3.29]}, "guest_Voronoi_volume_A3": 13.0, "largest_move_of_the_host_A": 0.13, "guest_Bader_charge_e": -1.3, "segregation_energy_eV": 0.24}}, {"form": "in place of Ru, 1.6 Å from the plane", "such_places_per_nm2": 2.51, "r²SCAN": {"site_without_the_guest": {"neighbours": "6 Al at a mean 2.55 Å and 7 Ru at a mean 2.88 Å", "Voronoi_volume_A3": 13.2}, "guest_to_neighbours_A": {"Al": [2.46, 2.46, 2.49, 2.49, 2.58, 2.58], "Ru": [2.57, 2.57, 2.74, 2.81, 2.96, 2.96]}, "guest_Voronoi_volume_A3": 12.5, "largest_move_of_the_host_A": 0.12, "segregation_energy_eV": 0.25}}, {"form": "in place of Ru, 0.8 Å from the plane (the roomiest site)", "such_places_per_nm2": 2.51, "r²SCAN": {"site_without_the_guest": {"neighbours": "3 Al at a mean 2.67 Å and 8 Ru at a mean 2.77 Å", "Voronoi_volume_A3": 15.0}, "guest_to_neighbours_A": {"Al": [2.34, 2.77, 2.83], "Ru": [2.52, 2.53, 2.57, 2.57, 2.85, 2.86, 3.1, 3.11]}, "guest_Voronoi_volume_A3": 14.6, "largest_move_of_the_host_A": 0.13, "guest_Bader_charge_e": -0.28, "segregation_energy_eV": 0.35}}], "lowest_form": {"segregation_energy_eV": {"r²SCAN": 0.12, "PBEsol": 0.05, "RPBE": 0.09}, "agreement": "In r²SCAN and RPBE the guest prefers the bulk. In PBEsol the value is within 0.05 eV of zero. They span 0.07 eV, or 58% of the largest."}, "structure": {"about": "The lowest form at the boundary, relaxed in r²SCAN, in Å, from the guest outwards. The boundary is normal to z.", "cell": [[8.949, 0.0, 0.0], [0.0, 13.341, 0.0], [0.0, 0.0, 23.119]], "atoms": "Ni 0.00 0.00 0.00; Al 1.40 -0.49 1.93; Al -1.40 -0.49 1.93; Al -1.50 0.64 -1.92; Al 1.50 0.64 -1.92; Al -1.49 -2.13 -0.26; Al 1.49 -2.13 -0.26; Al -1.49 2.05 0.67; Al 1.49 2.05 0.67; Ru 0.00 -1.43 -2.37; Ru 0.00 2.63 -1.19; Ru 2.93 0.00 0.13; Ru -2.93 0.00 0.13; Ru 0.00 -2.52 2.14; Ru 0.00 0.34 3.74; Ru 0.00 1.29 -3.85; Ru -2.98 -1.44 -2.38; Ru 2.98 -1.44 -2.38; Ru -2.98 2.66 -1.20; Ru 2.98 2.66 -1.20; Ru 0.00 -4.05 -1.11; Al 1.48 2.40 3.26; Al -1.48 2.40 3.26; Ru 0.00 3.95 1.80; Ru 2.96 -2.47 2.13; Ru -2.96 -2.47 2.13; Ru 2.97 0.35 3.64; Ru -2.97 0.35 3.64; Al -1.49 -0.73 -4.42; Al 1.49 -0.73 -4.42; Al 1.49 4.57 -0.48; Al -1.49 4.57 -0.48; Al -1.49 3.32 -3.23; Al 1.49 3.32 -3.23; Al 1.49 -3.34 -3.22; Al -1.49 -3.34 -3.22; Al 1.51 -1.71 4.33; Al -1.51 -1.71 4.33; Al -4.47 0.64 -1.89; Al 4.47 -0.51 1.94; Al 4.47 -2.13 -0.25; Al 4.47 2.04 0.66; Ru 1.48 -4.70 0.86; Ru -1.49 -4.70 0.87; Ru -2.99 1.29 -3.86; Ru 2.99 1.29 -3.86; Ru -2.99 -4.06 -1.12; Ru 2.98 -4.06 -1.12; Ru 2.98 3.98 1.82; Ru -2.99 3.98 1.81; Al 1.50 -4.29 3.26; Al -1.50 -4.29 3.26; Ru 0.00 5.29 -2.49; Ru 0.00 -2.67 -5.21; Ru 0.00 3.05 5.10; Al 1.51 1.02 5.73; Al -1.51 1.02 5.73; Al 4.47 2.39 3.26; Ru 0.00 -3.65 5.09; Al -4.47 -0.73 -4.41; Al 1.49 2.00 -5.84; Al -1.49 2.00 -5.84; Ru 0.00 -0.99 6.34; Al -4.47 4.58 -0.48; Al -4.47 3.32 -3.23; Al -4.47 -3.34 -3.22; Al 4.47 -1.69 4.33; Ru 0.00 -0.04 -6.47; Al 1.49 6.04 1.87; Al -1.49 6.04 1.87; Al 1.49 -6.02 -1.96; Al -1.49 -6.02 -1.96; Ru 4.47 -4.70 0.86; Ru -2.98 -2.67 -5.21; Ru 2.98 -2.67 -5.21; Ru 2.98 5.30 -2.49; Ru -2.98 5.30 -2.49; Ru 0.00 3.99 -5.22; Ru 0.00 -5.33 -3.87; Ru 2.98 3.05 5.09; Ru -2.99 3.06 5.09; Ru 0.00 -6.67 0.02; Al 1.49 4.99 4.37; Al -1.49 4.99 4.37; Ru 2.99 -3.65 5.09; Ru -2.99 -3.65 5.09; Al 4.47 -4.27 3.24; Ru 2.99 -0.98 6.33; Ru -2.99 -0.98 6.33; Ru 2.98 -0.04 -6.47; Ru -2.98 -0.04 -6.47; Ru -2.98 3.99 -5.22; Ru 2.98 3.99 -5.22; Ru 2.98 -5.33 -3.88; Ru -2.98 -5.33 -3.88; Ru -2.98 -6.67 0.01; Ru 2.98 -6.67 0.01; Al 4.47 1.01 5.70; Ru 0.00 -6.37 3.60; Al 1.49 5.96 -4.48; Al -1.49 5.96 -4.48; Al -1.49 -1.98 -7.19; Al 1.49 -1.98 -7.19; Al 4.47 2.00 -5.84; Al 1.49 -4.64 -5.87; Al -1.49 -4.64 -5.87; Al -4.47 6.05 1.86; Al -4.47 -6.02 -1.96; Al -1.49 -2.95 7.07; Al 1.49 -2.95 7.07; Ru 0.00 1.71 7.71; Ru 2.99 -6.37 3.60; Ru -2.98 -6.37 3.60; Al 4.47 4.99 4.37; Al 1.49 -5.69 5.68; Al -1.49 -5.69 5.68; Al 1.49 3.74 7.15; Al -1.49 3.74 7.15; Ru 0.00 2.67 -7.88; Ru 2.99 1.72 7.70; Ru -2.99 1.72 7.70; Al -1.49 0.62 -8.30; Al 1.49 0.62 -8.30; Al 1.49 -0.31 8.32; Al -1.49 -0.31 8.33; Ru 0.00 5.68 6.35; Al -4.47 -1.98 -7.19; Al -4.47 5.96 -4.48; Al -4.47 -4.64 -5.87; Al -1.49 4.72 -7.22; Al 1.49 4.72 -7.22; Ru 2.98 2.67 -7.88; Ru -2.98 2.67 -7.88; Ru 0.00 -3.95 -7.95; Al 4.47 -2.95 7.08; Ru -2.98 5.68 6.35; Ru 2.98 5.68 6.35; Ru 0.00 -4.99 7.67; Al -4.47 -5.69 5.68; Al 4.47 3.74 7.15; Ru 0.00 -6.67 -6.47; Ru 0.00 -2.29 9.06; Ru 2.98 -3.95 -7.95; Ru -2.98 -3.95 -7.95; Al -4.47 0.62 -8.30; Al 4.47 -0.31 8.32; Ru -2.98 -5.00 7.68; Ru 2.98 -5.00 7.68; Al -4.47 4.72 -7.22; Ru 2.98 -6.67 -6.47; Ru -2.98 -6.67 -6.47; Ru 0.00 -0.97 -9.74; Ru -2.98 -2.29 9.06; Ru 2.98 -2.29 9.06; Al 1.49 2.37 9.66; Al -1.49 2.37 9.66; Ru 0.00 4.45 9.18; Ru 2.98 -0.97 -9.74; Ru -2.98 -0.97 -9.74; Al -1.49 -3.04 -9.69; Al 1.49 -3.04 -9.69; Al -1.49 3.53 -9.61; Al 1.49 3.53 -9.61; Ru 0.00 0.34 10.35; Al -1.49 -6.03 -8.31; Al 1.49 -6.03 -8.31; Al -1.49 6.36 8.33; Al 1.49 6.36 8.33; Al 1.49 -4.31 9.59; Al -1.49 -4.31 9.59; Ru -2.98 4.45 9.18; Ru 2.98 4.45 9.18; Ru -2.98 0.34 10.35; Ru 2.98 0.34 10.35; Ru 0.00 5.52 -9.40; Al 4.47 2.37 9.67; Al -1.49 0.95 -10.90; Al 1.49 0.95 -10.90; Al -4.47 -3.04 -9.69; Al -4.47 3.53 -9.61; Al -4.47 -6.03 -8.31; Al -1.49 -1.58 11.09; Al 1.49 -1.58 11.09; Ru 2.98 5.52 -9.40; Ru -2.98 5.52 -9.40; Al -4.47 6.36 8.33; Al 4.47 -4.31 9.59; Al -4.47 0.95 -10.90; Ru 0.00 3.00 -11.44; Al 4.47 -1.58 11.09; Ru 0.00 -3.68 -11.54; Ru 0.00 -6.28 10.43; Ru -1.49 -5.65 -10.71; Ru 1.49 -5.65 -10.71; Ru 2.98 3.00 -11.44; Ru -2.98 3.00 -11.44; Ru 2.98 -3.68 -11.54; Ru -2.98 -3.68 -11.54; Al -1.49 5.13 11.32; Al 1.49 5.13 11.32; Ru -2.98 -6.28 10.43; Ru 2.98 -6.28 10.43; Ru -4.47 -5.65 -10.71; Al -4.47 5.13 11.32"}, "run_times": ["relaxations with the learned potential PET-MAD, which propose the guest's sites, 2 runs (128 to 204 atoms): 53 to 266 s each on 16 vCPUs (AMD EPYC).", "r²SCAN relaxation, 4 runs (128 to 204 atoms): 106 to 364 s each on 8 vCPUs (AMD EPYC, AMD EPYC 9755).", "r²SCAN single point, with a search for lower electronic states, in the DFT code (128 atoms): 36 s on one H200.", "r²SCAN single point, with a search for lower electronic states, in the DFT code, 8 runs (128 to 204 atoms): 26 to 66 s each on one H100.", "PBEsol stresses of the perfect crystal, for its lattice, in the DFT code (2 atoms): 5 s on 16 vCPUs (AMD EPYC).", "PBEsol single point, with a search for lower electronic states, in the DFT code (128 atoms): 18 s on one H200.", "PBEsol single point, with a search for lower electronic states, in the DFT code (128 atoms): 79 s on 16 vCPUs (Intel Xeon).", "RPBE stresses of the perfect crystal, for its lattice, in the DFT code (2 atoms): 5 s on 16 vCPUs (AMD EPYC).", "RPBE single point, with a search for lower electronic states, in the DFT code, 3 runs (128 to 204 atoms): 20 to 23 s each on one H100.", "RPBE single point, with a search for lower electronic states, in the DFT code (128 atoms): 94 s on 16 vCPUs (AMD EPYC).", "r²SCAN relaxation, 9 runs (204 atoms): 290 to 1,424 s each on 16 vCPUs (AMD EPYC, AMD EPYC 9755, Intel Xeon).", "r²SCAN single point, with a search for lower electronic states, in the DFT code (204 atoms): 808 s on 16 vCPUs (Intel Xeon).", "PBEsol single point, with a search for lower electronic states, in the DFT code, 2 runs (204 atoms): 22 to 25 s each on one H100."]}